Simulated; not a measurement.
{"formula": "Gd3Cu4Ge4", "space_group": "Immm", "property": "altermagnetism and spin splitting", "method": {"name": "r²SCAN", "program": "dft", "known_error": "Its classing of a given order agreed with a second analysis for all 137 antiferromagnets in our tests, so it is as sure as the calculated order and structure."}, "notes": ["The remaining notes are on the crystal's structure and ground state.", "r²SCAN can choose the wrong magnetic order in a metal."], "caution": "The crystal's structure or ground state is in some doubt; see the notes after the results.", "values": {"is_altermagnet": false, "largest_spin_moment_within_a_sphere_μB": 7.09}, "structure": {"cell": {"a": 4.225, "b": 6.637, "c": 13.991}, "sites": [["Gd", "2a", 0, 0, 0], ["Gd", "4j", 0.5, 0, 0.3682], ["Cu", "8l", 0, 0.3128, 0.3326], ["Ge", "4h", 0, 0.1889, 0.5], ["Ge", "4i", 0, 0, 0.2165]], "relaxed_in": "r²SCAN", "starting_structure": "a calculated one from the Materials Project"}, "ground_state": {"method": "r²SCAN", "program": "dft", "energy_above_hull_meV_per_atom": 0, "magnetic_order": "antiferromagnetic", "kind_of_order_is_decided_in_this_method": false}, "notes_on_the_results": {"notes": ["In the calculated order, spins are parallel out to 4.23 Å, and opposed in all of the Gd2–Gd2 pairs at 5.14 Å and in all of the Gd1–Gd2 pairs at 5.57 Å. An element's sites are numbered as they come in the structure. The real crystal's pattern can be another.", "It isn't an altermagnet, since a translation takes one spin's atoms to the other's, which makes the two spins' bands the same at every k-point. None of the orders that were searched is one.", "The remaining notes are on the crystal's structure and ground state.", "The magnetic order is undecided, since the lowest states are too close to rank with confidence."]}}